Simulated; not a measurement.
{"formula": "BaCa2Ga2Ge2", "space_group": "Immm", "property": "relaxed structure and formation energy", "method": {"name": "r²SCAN", "program": "dft", "known_error": "On alloys and other crystals with few anions or none in our tests, it missed measured formation enthalpies by 0.05 eV per atom and volumes by 1.5% on average. Its competing phases and elements may have used one too. Put on one zero, their energies agreed within 0.13 meV per atom in nine of ten, but about one magnetic run in fifty ended in another state."}, "notes": ["A learned potential took the relaxation's first steps, and DFT finished it. No distortion of lower symmetry was looked for, except any that an order of spins or orbitals brings, so the crystal may be unstable against one.", "The hull is built from a list of measured and predicted phases of these elements, in the same method. Most of those were relaxed by a learned potential and then loosely by DFT, which in a few left the potential's cell as it was.", "The states at the Fermi level are averaged over about 0.1 eV.", "The formation energy is relative to bcc Ba, fcc Ca, α-Ga and diamond Ge.", "Our list of phases has no other structure of this formula, so none was compared."], "structure": {"cell": {"a": 4.191, "b": 4.782, "c": 18.424}, "sites": [["Ba", "2a", 0, 0, 0], ["Ca", "4j", 0.5, 0, 0.1854], ["Ga", "4i", 0, 0, 0.4307], ["Ge", "4j", 0.5, 0, 0.3527]], "relaxed_in": "r²SCAN", "before_relaxation": {"source": "a calculated one, made by putting other elements into a structure from the Materials Project or the Crystallography Open Database and relaxing it with the learned potential PET-OMat", "space_group": "Immm", "cell": {"a": 4.212, "b": 4.812, "c": 18.587}, "sites": [["Ba", "2a", 0, 0, 0], ["Ca", "4j", 0.5, 0, 0.1857], ["Ga", "4i", 0, 0, 0.4307], ["Ge", "4j", 0.5, 0, 0.3516]]}}, "values": {"formation_energy_eV_per_atom": -0.689, "energy_above_hull_meV_per_atom": 8, "cohesive_energy_eV_per_atom": 3.49, "band_gap_eV": 0.0, "states_at_fermi_level_per_eV_per_atom": 0.26, "unenhanced_sommerfeld_coefficient_mJ_per_K2_per_mol_of_atoms": 0.62, "density_g_per_cm3": 4.52, "volume_Å3_per_atom": 26.37, "magnetic_order": "none", "dimensions_of_bonding": 3, "is_polar": false, "nearest_neighbours_Å": {"Ga–Ge": 2.54, "Ca–Ge": 3.08, "Ba–Ga": 3.43}, "neighbours": {"Ba": "8 Ga at 3.43 Å, 4 Ge at 3.62 Å, 4 Ca at 4.01 Å and 2 Ba at 4.19 Å", "Ca": "5 Ge (1 at 3.08 and 4 at 3.26 Å), 2 Ga at 3.21 Å, 4 Ca at 3.97 Å and 2 Ba at 4.01 Å", "Ga": "2 Ge at 2.54 Å, 1 Ga at 2.55 Å, 2 Ca at 3.21 Å and 4 Ba at 3.43 Å", "Ge": "2 Ga at 2.54 Å (111° apart), 5 Ca (1 at 3.08 and 4 at 3.26 Å) and 2 Ba at 3.62 Å"}, "lowest_mixture_of_other_formulas": [{"formula": "Ca3Ga2Ge2", "space_group": "Immm", "share_of_atoms": 0.667, "formation_energy_eV_per_atom": -0.706, "structure_is_by_analogy": true}, {"formula": "Ba3Ga2Ge2", "space_group": "Immm", "share_of_atoms": 0.333, "formation_energy_eV_per_atom": -0.68, "structure_is_by_analogy": true}], "energy_above_that_mixture_meV_per_atom": 8}, "notes_on_the_results": {"notes": ["No moments survive from a start with parallel spins.", "Its electrons could fill whole bands, but these overlap the next by at least 1.49 eV."]}, "run_times": {"relaxation_and_ground_state": ["The learned potential PET-MAD, first guess at the structure, which DFT may not use (7 atoms): 22 s on 4 vCPUs (AMD EPYC).", "r²SCAN single point, 4 runs (7 atoms): from 10 s (48 k-points, spin-polarised) to 21 s (512 k-points) on 4 vCPUs (AMD EPYC), summing to 56 s.", "r²SCAN relaxation (7 atoms, 200 k-points, 5 steps): 11 s on 16 vCPUs (AMD EPYC).", "r²SCAN single point with band energies (7 atoms, 288 k-points, bands at 239 k-points): 11 s on 16 vCPUs (AMD EPYC).", "Together these used 11 vCPU-minutes."]}}